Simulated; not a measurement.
{"step": "Ru(cyclo[C(CHCH3)CHCHCHCH])(EtCp)* → Ru(EtCp)* + cyclo[C(CHCH3)CHCHCHCH]*", "abbreviations": {"EtCp": "ethylcyclopentadienyl, C7H9"}, "face": "Ru(10-11)", "about": "Part of a network of reactions for the thermal atomic layer deposition of Ru on itself. The slab was cut from the crystal at rev-vdW-DF2's lattice (a = 2.711, c = 4.276 Å), and is 6.5 Å thick, with its lowest 50% of atoms held. In rev-vdW-DF2 its surface energy is 10% above that of the lowest face that was tried, (0001). In rev-vdW-DF2's tests of this slab with Cl, CO and an adatom, a finer k-mesh than the energies' moved an energy of adsorption by up to 0.02 eV (1.0%), a wider cell (where the site was the same) by 0.008 eV (0.4%), and more held layers by 0.09 eV (4.8%), where the percentages are of those energies' mean size.", "method": "Plane-wave PAW DFT in our DFT code. rev-vdW-DF2 made the structures and vibrations, from starts that learned potentials proposed, and r²SCAN+rVV10, optB88-vdW and RPBE are single points on those structures. optB88-vdW is close kin to rev-vdW-DF2, so their agreement shows little, and RPBE has no dispersion, so it binds large fragments too weakly. A star marks what is adsorbed. Each fragment is alone in its cell on a clean face, where a film that grows is crowded and rough. Energies are electronic, with no zero-point energy unless they say so. The slab is Ru96, with its lowest 48 atoms held, in a cell of 1.59 nm² by 25 Å, with a dipole correction. Its k-mesh is 2×2 shifted for structures and 2×2 shifted for energies, which are extrapolated from a Gaussian smearing of 0.2 eV. Each energy had a search for lower electronic states. rev-vdW-DF2's also tested for a magnet, and the other methods have spin only where it found one. Wavenumbers are with the slab held still, so by the reduced mass the stretch of a bond to one of its atoms is too low, by up to about half where that atom is much the lighter. Reactants and products are each at their lowest found, and apart, from runs that aren't among those timed here. Atoms count as bonded within 1.22 times the sum of their covalent radii plus 0.1 Å, and hollows of different stacking aren't told apart.", "search": "The learned potential PET-MAD began 32 scans, and refined the lowest, which it also tried at 24 other places. Another learned potential climbed from 32 copies of the lowest tops. DFT tried 2 of the lowest paths, and a lower one may exist. Moves between sites and conformers are taken to be faster than the step. One calculator jumped between all these structures, which is the likely cause of any warning on its trajectory's energy.", "known_errors": ["Against 15 barriers of small molecules on Ru, Rh, Ir and NiAl, derived from measurements (three are those of functionals that match molecular beams, one of them RPBE), the mean absolute error was 0.41 eV (46% of the mean size) in rev-vdW-DF2, 0.50 (55%) in r²SCAN+rVV10, 0.35 (39%) in optB88-vdW and 0.16 (18%) in RPBE. On average rev-vdW-DF2 put the 7 from the gas 0.56 eV (77%) too low, the 5 splittings on the surface 0.29 eV (31%) too low and the 3 recombinations 0.28 eV (22%) too high. In rev-vdW-DF2, 29 differences between them of over 0.2 eV (0.87 on average) were 58% off, and 86% had the right sign. So rev-vdW-DF2 missed our pass mark (0.2 eV and 25%, with differences under 50% off and 85% right in sign). RPBE met it. Trends between faces are barely tested. No measured case had a halogen, a precursor or a large ligand, or was on Mo or a silicide.", "In all 26 whole reactions that were checked against tabulated enthalpies (of metal halides, carbonyls and RuO₄), all four methods put the way from the gaseous precursor to the film too far uphill, by a mean 1.6 to 1.9 eV a molecule (47% to 57% of the mean size). Their spread doesn't show this error, and how it's shared among the steps is unknown.", "A random 162 steps were searched again on PET-MAD alone, about three times as hard and from another seed. In rev-vdW-DF2 its top was over 0.1 eV lower (about 14% of a typical barrier) in 24, and that much higher in 11. Only 10 of the lower ones were converged saddles that lead to the products, and those were at most 0.5 eV lower.", "As a test of the program alone, VASP made r²SCAN+rVV10 single points on the same structures for 1099 steps of smaller fragments without spin. Its barriers differed from our DFT code's by a mean 0.004 eV (0.6% of their mean size), and by at most 0.03."], "outcome": "On the lowest proposed path DFT found no saddle, and its products relaxed straight back to the reactants. The path may rise further, so the barrier is a lower bound for it. The top is no stationary point: DFT relaxed it with its reacting coordinates held where PET-MAD's path was highest, and with springs on any other bond within the adsorbate that was about to part.", "reaction_energy_eV": {"rev-vdW-DF2": -0.68, "r²SCAN+rVV10": -0.71, "optB88-vdW": -0.73, "RPBE": -1.19, "range": "0.51 eV, 62% of their mean size (0.05 eV without RPBE)", "signs": "agree"}, "in_rev-vdW-DF2": {"apart": {"Ru(cyclo[C(CHCH3)CHCHCHCH])(EtCp)*": "Ru to 5 Ru; C to 1 Ru (×7); C to 2 Ru", "Ru(EtCp)*": "Ru to 4 Ru", "cyclo[C(CHCH3)CHCHCHCH]*": "C to 1 Ru (×4); C to 2 Ru (×2)"}, "along_the_path": {"before": {"eV_against_the_top_on_the_structures_mesh": -0.44, "parting_Ru1–C31_Å": 2.1, "bonded": "Ru to 4 Ru; C to 1 Ru (×10)"}, "top": {"eV_against_the_top_on_the_structures_mesh": 0.0, "parting_Ru1–C31_Å": 2.92, "bonded": "Ru to 4 Ru; C to 1 Ru (×8)"}}, "at_the_top": {"bonds_to_the_slab_Å": {"Ru1–Ru(s)": [2.39, 2.46, 2.54, 2.58], "C10–Ru(s)": [2.25], "C12–Ru(s)": [2.17], "C22–Ru(s)": [2.17], "C24–Ru(s)": [2.43], "C25–Ru(s)": [2.21], "C27–Ru(s)": [2.21], "C29–Ru(s)": [2.39], "C31–Ru(s)": [2.5]}, "own_bonds_Å": {"C2–C6": 1.52, "Ru1–C9": 2.45, "C6–C9": 1.51, "C9–C10": 1.45, "C10–C12": 1.48, "Ru1–C14": 2.36, "C12–C14": 1.49, "Ru1–C16": 2.08, "C9–C16": 1.45, "C14–C16": 1.46, "C18–C22": 1.51, "C22–C24": 1.44, "C24–C25": 1.46, "C25–C27": 1.44, "C27–C29": 1.43, "C24–C31": 1.44, "C29–C31": 1.41}, "bader_charge_e": -0.57, "bader_charges_e": {"Ru1": 0.18, "C2": 0.02, "C6": 0.06, "C9": -0.09, "C10": -0.15, "C12": -0.14, "C14": -0.14, "C16": -0.15, "C18": 0.03, "C22": -0.11, "C24": -0.08, "C25": -0.15, "C27": -0.1, "C29": -0.09, "C31": -0.11}, "work_function_eV": {"clean": 5.2, "with_it": 3.92}, "d_band_centre_of_the_bonded_atoms_when_clean_eV": -1.38, "largest_move_of_a_slab_atom_Å": 0.46, "wavenumbers_cm-1": "49 53 61 74 84 100 116 122 150 154 173 176 191 197 212 248 256 268 280 303 321 374 403 422 447 489 537 577 593 602 606 733 743 748 754 756 771 790 792 803 842 850 857 867 877 911 935 968 975 989 999 1020 1034 1036 1040 1057 1074 1138 1155 1184 1207 1215 1244 1256 1277 1292 1320 1323 1347 1357 1361 1365 1387 1410 1414 1419 1425 1437 1444 2833 2878 2897 2905 2931 2938 2963 2979 2987 3016 3023 3026 3033 3044 3086 3131 3144", "structure_Å": "Ru1 0.00 0.00 1.44; C2 -3.57 -2.23 3.51; H3 -4.01 -2.34 2.49; H4 -3.61 -3.23 3.97; H5 -4.22 -1.56 4.09; C6 -2.14 -1.72 3.44; H7 -1.54 -2.45 2.88; H8 -1.71 -1.67 4.46; C9 -1.99 -0.35 2.82; C10 -2.97 0.39 2.05; H11 -4.03 0.15 2.13; C12 -2.51 1.79 1.88; H13 -3.18 2.60 2.22; C14 -1.14 1.81 2.45; H15 -0.63 2.73 2.73; C16 -0.94 0.58 3.21; H17 -0.33 0.47 4.12; C18 6.16 -0.50 2.85; H19 6.65 -1.36 2.38; H20 6.80 0.39 2.70; H21 6.09 -0.69 3.94; C22 4.79 -0.25 2.26; H23 4.36 0.70 2.61; C24 3.82 -1.31 2.31; C25 3.97 -2.76 2.17; H26 4.92 -3.29 2.13; C27 2.69 -3.38 2.41; H28 2.50 -4.44 2.53; C29 1.75 -2.33 2.69; H30 0.71 -2.47 3.00; C31 2.43 -1.10 2.62; H32 2.04 -0.12 2.91; Ru(s) 1.87 0.17 -0.28; Ru(s) 0.04 -1.94 -0.27; Ru(s) -2.06 -0.38 0.13; Ru(s) -0.11 1.96 0.08; Ru(s) -2.76 2.22 -0.24; Ru(s) 4.47 -0.18 0.12; Ru(s) 2.62 -2.34 0.46"}}, "notes": ["Whatever has over nine atoms other than H is in a wider cell than the rest. Each energy is taken against its own cell's clean slab."], "doubts": ["Some of these results are doubtful; see the notes after them."], "notes_on_the_results": {"doubts": ["Ru(cyclo[C(CHCH3)CHCHCHCH])(EtCp)* has a ring that lies on the slab, and holds its Ru by only one carbon, so it's well on the way to splitting."]}, "run_times": ["a search for a fragment's poses with the learned potential PET-MAD (128 atoms): 1,482 s on 16 vCPUs (AMD EPYC).", "a search for a step's saddles with the learned potential PET-MAD (128 atoms): 3,119 s on 16 vCPUs (AMD EPYC).", "rev-vdW-DF2 search for a saddle and its ends in our DFT code, with the learned potential PET-MAD choosing the steps, 2 runs (128 atoms): 654 to 4,191 s each on 16 vCPUs (AMD EPYC, Intel Xeon).", "rev-vdW-DF2 relaxation of a slab in our DFT code (96 atoms): 107 s on 16 vCPUs (Intel Xeon).", "rev-vdW-DF2 single point on a slab in our DFT code, with a search for lower electronic states, 3 runs (96 to 128 atoms): 45 to 939 s each on 16 vCPUs (AMD EPYC, Intel Xeon).", "r²SCAN+rVV10 single point on a slab in our DFT code, with a search for lower electronic states, 2 runs (96 to 128 atoms): 378 to 422 s each on 16 vCPUs (AMD EPYC, Intel Xeon).", "optB88-vdW single point on a slab in our DFT code, with a search for lower electronic states, 2 runs (96 to 128 atoms): 58 to 81 s each on 16 vCPUs (AMD EPYC).", "RPBE single point on a slab in our DFT code, with a search for lower electronic states, 2 runs (96 to 128 atoms): 39 to 72 s each on 16 vCPUs (AMD EPYC).", "searches for saddles and their ends with a learned potential, and not DFT (128 atoms): 38 s on one shared H100.", "rev-vdW-DF2 force constants of an adsorbate by finite differences in our DFT code, 6 runs (128 atoms): 1,012 to 2,332 s each on 16 vCPUs (AMD EPYC)."]}